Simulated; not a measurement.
{"formula": "Sr3BiO3Cl3", "space_group": "Pnma", "property": "refractive index and optical absorption", "method": {"name": "r²SCAN by independent particles, moved to HSE06's gap, without excitons, local fields, phonons or spin–orbit coupling", "program": "dft", "known_error": "In our tests on 54 crystals with direct gaps over 1.2 eV, it missed the refractive index measured below the gap by 3% on average, while Abbe numbers were about a quarter too high, and absorption near the edge was often only half the measured."}, "notes": ["If p, d or f levels of Bi form a band edge, spin–orbit coupling mixes them, which can shrink the spread between polarisations.", "The onsets share the error of HSE06's gap. In our tests on 56 compounds of Tl, Pb or Bi, HSE06 without spin–orbit coupling missed the measured gap by 0.5 eV on average, and was usually too wide.", "The remaining notes are on the crystal's structure and ground state.", "With spin–orbit coupling a gap in r²SCAN is usually too narrow, so it needn't be nearer the real one than the gap without."], "caution": "Some of these results are doubtful; see the notes after them.", "structure": {"cell": {"a": 6.696, "b": 11.484, "c": 11.662}, "sites": [["Sr", "4c", 0.1533, 0.25, 0.0306], ["Sr", "8d", 0.1685, 0.0704, 0.3907], ["Bi", "4c", 0.0979, 0.25, 0.6302], ["O", "4c", 0.2927, 0.25, 0.4925], ["O", "8d", 0.0773, 0.624, 0.4501], ["Cl", "4c", 0.4154, 0.25, 0.2301], ["Cl", "8d", 0.0994, 0.5061, 0.1431]], "relaxed_in": "r²SCAN", "starting_structure": "a calculated one from the Materials Project"}, "values": {"refractive_index_at_long_wavelengths": 1.82, "electronic_permittivity": 3.33, "refractive_index_at_589_nm": 1.86, "refractive_index_at_589_nm_by_polarisation": {"along a": 1.87, "along b": 1.86, "along c": 1.84}, "birefringence_at_long_wavelengths": 0.02, "birefringence_at_589_nm": 0.023, "abbe_number": 34, "onset_of_direct_absorption_at_1_per_μm_eV": 5.23, "onset_above_band_gap_eV": 0.02, "onset_of_direct_absorption_at_10_per_μm_eV": 5.25, "direct_absorption_at_589_nm_per_μm": 0, "efficiency_of_an_ideal_solar_cell_0.5_μm_thick_by_direct_absorption_percent": 0.0}, "ground_state": {"method": "r²SCAN", "program": "dft", "energy_above_hull_meV_per_atom": 0, "magnetic_order": "none"}, "notes_on_the_results": {"notes": ["Every transition is moved up by 0.74 eV, which makes the least direct gap 5.23 eV, as in HSE06. That is also its band gap, to within 0.02 eV.", "The transition across r²SCAN's least direct gap, at Γ, is allowed: its Kane energy 2|p|²/m is 1.10 eV, as a mean over polarisations (3.3 along a, 0.00 along b and 0.00 along c). That is summed over the 2 transitions within about 0.03 eV of the lowest. Another strong transition lies only 0.10 eV higher, and isn't counted.", "Some polarisation reaches 1 per μm at 5.23 eV, and at 5.51 eV all of them do, a spread of 0.28 eV. By axis, it is first reached at 5.23 eV along a, 5.51 eV along b and 5.25 eV along c.", "Up to 12 eV, the mean ε₂, smoothed by 0.1 eV, has peaks of 1.3 at 5.4 eV, 3.9 at 7.6 eV and 4.4 at 9.2 eV.", "Spin–orbit coupling, which is left out, narrows the least direct gap by 0.16 eV, and may move the onsets by as much.", "The remaining notes are on the crystal's structure and ground state.", "The ground state's band edges weren't searched for again with spin–orbit coupling, so its gap with that may be too wide.", "Without spin–orbit coupling, a wide gap in r²SCAN of an oxide of Bi is typically within about 10% of the measured edge of absorption."]}, "run_times": {"this_property": ["HSE06 single point with band energies (40 atoms, 12 k-points, bands at 6 k-points): 45 s on 32 vCPUs (AMD EPYC).", "r²SCAN single point with independent-particle optics (40 atoms, 24 k-points, 12-point k-mesh for the optics, 395 bands, k·p interpolation between the k-points): 95 s on 16 vCPUs (AMD EPYC).", "r²SCAN single point with independent-particle optics (40 atoms, 24 k-points, 1 k-point for the optics, 146 empty bands): 35 s on 16 vCPUs (AMD EPYC).", "Together these used 59 vCPU-minutes."]}}